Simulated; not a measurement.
{"property": "core-level binding energies and their shifts (XPS)", "surface": "α-cristobalite SiO₂(101) with 4.9 OCH₃ per nm²", "species": "The face's own top atoms, with nothing added.", "structure_from": "r²SCAN+rVV10 in our DFT code relaxed it.", "series": ["Core levels of α-cristobalite SiO₂(101), changing how the surface is ended"], "slab": "The slab was cut from the bulk crystal, with two sheets of tetrahedra. Its lowest layers are held at the bulk's places, and their cut bonds are capped with H. Its top was annealed with the learned potential PET-MAD-S 1.6, and r²SCAN+rVV10 then chose among several forms. Here its cell has 64 O, 32 Si, 32 H and 8 C in all, on 1.63 nm².", "definition": "A binding energy is the energy that takes one electron out of that atom's core shell, with the other electrons relaxed and the nuclei held, as in the main line of an X-ray photoelectron spectrum (XPS). It counts from the clean face's vacuum level, with the substrate's own lines held where they are on the clean face, as spectra are aligned in practice. A measured spectrum counts from the sample's Fermi level, and so lies several eV lower, so it's the distances between the lines here, the substrate's included, that compare with one. A shift is this line less the other, so that a positive one is a higher binding energy. Its initial-state part is the change in the depth of the shell's Kohn–Sham level without a hole, and its final-state part is the rest, which is negative where the hole is better screened. Satellites, multiplets and vibrations are left out.", "method": "Plane-wave PAW DFT in VASP 6.6.1, in r²SCAN, HSE06 and PBEsol, all on that one structure, with a cutoff of 450 eV, real-space projectors, Gaussian smearing of 0.05 eV, the Γ point, and the Coulomb kernel cut off across the vacuum. The PAW files are O, Si_GW, H and C. Each energy is the difference of two self-consistent total energies, with and without the hole (ΔSCF). The hole is spherical and has no spin, and the rest of the core is frozen. The runs have no spin. The electron leaves the slab. Our own classical correction turns the thin slab, with a hole in every cell, into a thick solid with one hole. It treats the hole as a charge in a layered dielectric (after Komsa and Pasquarello, Phys. Rev. Lett. 110, 095505, 2013), whose permittivity is the slab's own answer to a field in r²SCAN. With a hole the bands' fillings are held, with few or no empty bands, so VASP's warnings of too few bands and of their order are expected. The energy is minimised until a step gains under 3 meV, or for at most 16 steps (twice, if those still gain over 30), in PBEsol from the ground state's orbitals, and then in each other functional from the last one's. That aims at the state which grows out of the ground state, though where the hole pulls an empty level down, electrons can drift into it. Charges are Bader's, from critic2, and count the hole's own. They're only a rough guide to a shift, since a hole makes its atom's basin swell, and the border between two atoms of one element moves easily. A bond here is a distance within about 0.4 Å of the sum of two covalent radii.", "scale": "The calculation gives only differences, so each functional is made to match one measured line of each element, which no shift depends on: C 1s at 290.84 eV in CH4 gas (as given by Wang and Chong, 2025); O 1s at 539.9 eV in H2O gas (as given by Ozaki et al., 2016); Si 2p3/2 at 107.1 eV in SiH4 gas (our estimate from the 107.3 eV that Ozaki et al., 2016 give for Si 2p, which we take for the doublet's centre).", "known_errors": "Our lab check was on OH, water and small molecules on oxides, half of them on TiO₂. r²SCAN missed 14 measured shifts between two lines of one element in one sample by 0.30 eV on average, or 11% of their mean size (HSE06 by 0.31 eV and PBEsol by 0.29 eV), and by 1.1 at most, and had the right sign in 14 of the 14 of 0.2 eV or more. It missed 4 distances between lines of unlike elements by 0.34 eV on average, or 0.16% (HSE06 by 0.26 eV and PBEsol by 0.53 eV), and by 0.5 at most. That met our own marks. It had no case like this one, with such a species on this sort of substrate, so these values' errors may be larger. On the molecules by which we chose the PAW files, r²SCAN's shifts differed on average from those of all-electron PySCF, whose whole core relaxes, by 0.05 eV for C (1%; 10 molecules; 0.03 eV in the final-state part alone), 0.03 eV for O (2%; 8 molecules; 0.05 eV in the final-state part alone) and 0.18 eV for Si (7%; 6 molecules; 0.11 eV in the final-state part alone). In tests on a few insulators and semiconductors, a line moved by 0.03 eV on average and 0.16 at most with the holes twice as far apart, at the same coverage (21 holes, in PBEsol); by 0.03 eV on average and 0.10 at most with a thicker slab (9 holes, in PBEsol); by 0.01 eV on average and 0.08 at most with a finer k-mesh (15 holes, in PBEsol); by 0.03 eV on average and 0.13 at most with a cutoff of 600 eV and exact projectors (9 holes, in r²SCAN). Between our thin slabs of one compound, the distance of the substrate's own lines from each other varies by up to about 0.4 eV (0.7 in SrTiO₃). A line also depends on its structure: bonds 0.02 Å shorter moved one molecule's Hf 4f by 0.22 eV.", "substrate": {"about": "Its own lines are of a hole on one atom near the clean slab's middle, which is only 5 Å under its outermost atoms, moved by their initial-state shifts to the mean of that element's atoms there.", "binding_energy_eV": {"Si 2p3/2": {"r²SCAN": 107.61, "HSE06": 107.63, "PBEsol": 107.39}, "O 1s": {"r²SCAN": 536.85, "HSE06": 536.8, "PBEsol": 536.86}}, "electronic_permittivity_in_the_slab's_middle_in_r²SCAN": 2.2}, "lines": [{"line": "C 1s", "atom": "C1", "which_is": "C bonded to 3 H and O", "atoms_like_it_with_itself": 8, "bond_lengths_ang": {"H": [1.09, 1.09, 1.09], "O": [1.43]}, "height_over_the_clean_face's_outermost_heavy_atom_ang": 0.0, "binding_energy_eV": {"r²SCAN": 291.12, "HSE06": 291.14, "PBEsol": 291.05}, "in_r²SCAN": {"bader_charge_without_and_with_the_hole_e": [0.46, -0.58], "range_of_the_like_atoms'_initial-state_shifts_from_this_one_eV": [0.0, 0.2], "correction_for_the_hole's_images_already_included_eV": 2.1}}, {"line": "O 1s", "atom": "O2", "which_is": "O bonded to C and Si", "atoms_like_it_with_itself": 4, "bond_lengths_ang": {"C": [1.43], "Si": [1.62]}, "height_over_the_clean_face's_outermost_heavy_atom_ang": -0.8, "binding_energy_eV": {"r²SCAN": 537.05, "HSE06": 537.03, "PBEsol": 537.14}, "shifts": [{"from": "the substrate's own line", "eV": {"r²SCAN": 0.2, "HSE06": 0.23, "PBEsol": 0.27}, "initial-state_part_in_r²SCAN_eV": -0.07, "final-state_part_in_r²SCAN_eV": 0.27}], "in_r²SCAN": {"bader_charge_without_and_with_the_hole_e": [-1.4, -0.78], "correction_for_the_hole's_images_already_included_eV": 2.04}}, {"line": "Si 2p3/2", "atom": "Si3", "which_is": "Si bonded to 4 O", "atoms_like_it_with_itself": 4, "bond_lengths_ang": {"O": [1.61, 1.62, 1.62, 1.62]}, "height_over_the_clean_face's_outermost_heavy_atom_ang": -2.3, "binding_energy_eV": {"r²SCAN": 107.43, "HSE06": 107.45, "PBEsol": 107.23}, "shifts": [{"from": "the substrate's own line", "eV": {"r²SCAN": -0.18, "HSE06": -0.17, "PBEsol": -0.16}, "initial-state_part_in_r²SCAN_eV": -0.2, "final-state_part_in_r²SCAN_eV": 0.02}], "in_r²SCAN": {"bader_charge_without_and_with_the_hole_e": [3.23, 3.49], "correction_for_the_hole's_images_already_included_eV": 1.97}}, {"line": "O 1s", "atom": "O4", "which_is": "O bonded to 2 Si", "atoms_like_it_with_itself": 4, "bond_lengths_ang": {"Si": [1.61, 1.62]}, "height_over_the_clean_face's_outermost_heavy_atom_ang": -2.3, "binding_energy_eV": {"r²SCAN": 537.03, "HSE06": 536.98, "PBEsol": 537.05}, "shifts": [{"from": "the substrate's own line", "eV": {"r²SCAN": 0.18, "HSE06": 0.18, "PBEsol": 0.19}, "initial-state_part_in_r²SCAN_eV": 0.01, "final-state_part_in_r²SCAN_eV": 0.17}], "in_r²SCAN": {"bader_charge_without_and_with_the_hole_e": [-1.61, -0.89], "correction_for_the_hole's_images_already_included_eV": 1.95}}, {"line": "O 1s", "atom": "O5", "which_is": "O bonded to C and Si", "atoms_like_it_with_itself": 4, "bond_lengths_ang": {"C": [1.42], "Si": [1.62]}, "height_over_the_clean_face's_outermost_heavy_atom_ang": -1.3, "binding_energy_eV": {"r²SCAN": 537.11, "HSE06": 537.08, "PBEsol": 537.18}, "shifts": [{"from": "the substrate's own line", "eV": {"r²SCAN": 0.26, "HSE06": 0.28, "PBEsol": 0.31}, "initial-state_part_in_r²SCAN_eV": 0.04, "final-state_part_in_r²SCAN_eV": 0.22}], "in_r²SCAN": {"bader_charge_without_and_with_the_hole_e": [-1.4, -0.78], "correction_for_the_hole's_images_already_included_eV": 2.02}}, {"line": "Si 2p3/2", "atom": "Si6", "which_is": "Si bonded to 4 O", "atoms_like_it_with_itself": 4, "bond_lengths_ang": {"O": [1.61, 1.62, 1.62, 1.62]}, "height_over_the_clean_face's_outermost_heavy_atom_ang": -2.8, "binding_energy_eV": {"r²SCAN": 107.46, "HSE06": 107.48, "PBEsol": 107.25}, "shifts": [{"from": "the substrate's own line", "eV": {"r²SCAN": -0.15, "HSE06": -0.15, "PBEsol": -0.14}, "initial-state_part_in_r²SCAN_eV": -0.15, "final-state_part_in_r²SCAN_eV": 0.0}], "in_r²SCAN": {"bader_charge_without_and_with_the_hole_e": [3.23, 3.5], "correction_for_the_hole's_images_already_included_eV": 1.95}}, {"line": "O 1s", "atom": "O7", "which_is": "O bonded to 2 Si", "atoms_like_it_with_itself": 16, "bond_lengths_ang": {"Si": [1.61, 1.62]}, "height_over_the_clean_face's_outermost_heavy_atom_ang": -2.7, "binding_energy_eV": {"r²SCAN": 536.99, "HSE06": 536.94, "PBEsol": 537.01}, "shifts": [{"from": "the substrate's own line", "eV": {"r²SCAN": 0.14, "HSE06": 0.14, "PBEsol": 0.15}, "initial-state_part_in_r²SCAN_eV": -0.01, "final-state_part_in_r²SCAN_eV": 0.15}], "in_r²SCAN": {"bader_charge_without_and_with_the_hole_e": [-1.62, -0.9], "range_of_the_like_atoms'_initial-state_shifts_from_this_one_eV": [-0.04, 0.04], "correction_for_the_hole's_images_already_included_eV": 1.94}}, {"line": "Si 2p3/2", "atom": "Si8", "which_is": "Si bonded to 4 O", "atoms_like_it_with_itself": 4, "bond_lengths_ang": {"O": [1.61, 1.61, 1.62, 1.62]}, "height_over_the_clean_face's_outermost_heavy_atom_ang": -3.3, "binding_energy_eV": {"r²SCAN": 107.61, "HSE06": 107.63, "PBEsol": 107.4}, "why_no_shift": "In this thin slab it's one of the atoms that set the substrate's own line.", "in_r²SCAN": {"bader_charge_without_and_with_the_hole_e": [3.24, 3.52], "correction_for_the_hole's_images_already_included_eV": 1.92}}], "agreement_of_the_functionals": {"shifts_whose_sign_they_agree_on": 6, "shifts_whose_sign_they_disagree_on": 0, "their_mean_span": "0.03 eV, or 15% of the shifts' mean size"}, "structure": {"about": "In Å, with z along the outward normal. The atoms with lines are numbered, and the slab's nearest atoms follow.", "cell_ang": [[12.857, 0.0, 0.0], [-2.052, 12.692, 0.0], [0.0, 0.0, 21.0]], "atoms": ["C1 0.00 0.00 0.00", "O2 2.74 -2.51 -0.79", "Si3 3.01 -1.96 -2.28", "O4 0.60 2.16 -2.25", "O5 0.96 6.39 -1.27", "Si6 0.85 5.80 -2.77", "O7 1.71 -1.12 -2.71", "Si8 -2.13 6.07 -3.28", "H 0.19 -1.01 -0.37", "H 0.94 0.56 0.00", "H -0.38 -0.05 1.02", "C 1.23 5.59 -0.12", "O -0.99 0.66 -0.79", "C 3.73 -3.17 0.00", "O 1.39 6.94 -3.78", "Si 1.60 2.90 -3.28", "O -0.67 5.40 -3.18", "O -3.13 5.33 -2.25", "O -2.74 5.90 -4.77", "Si 0.49 -1.16 -3.78", "O 3.20 -3.15 -3.37", "O -1.98 7.63 -2.89", "O 1.74 4.46 -2.89", "Si -0.72 1.21 -2.28", "O 4.32 -1.01 -2.25", "H 1.27 6.25 0.74", "H 3.35 -3.23 1.02", "H 2.18 5.07 -0.23", "H 0.43 4.85 0.03", "H 3.91 -4.18 -0.37", "H 4.67 -2.61 0.00", "O -0.53 0.02 -3.37"]}, "run_times": ["the ground state of a slab in VASP, in PBEsol and then r²SCAN and then HSE06, with its answer to a field (136 atoms): 1,121 s on 16 vCPUs (AMD EPYC).", "a core hole of a slab in VASP, in PBEsol and then r²SCAN and then HSE06, 9 runs (136 atoms): 611 to 1,123 s each on 16 vCPUs (AMD EPYC, Intel Xeon)."]}